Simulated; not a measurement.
{"formula": "NaCl", "space_group": "Fm-3m", "property": "the optical frequencies, with the atoms that move in each", "method": {"name": "lattice dynamics at Γ, starting from the crystal as relaxed in optB88-vdW", "program": "VASP 6.6.1", "run_in": "optB88-vdW", "as_run": ["VASP calculated the vibrations at Γ from displacements in optB88-vdW, for the relaxed crystal."], "in_general": "The harmonic frequencies at the zone centre of the primitive cell are calculated in the ground state's own method and magnetic order, for a metal or an insulator. They leave out the longitudinal shift, anharmonicity and the rest of the zone, so they can't show that a crystal is stable. Against 15 or more crystals' measurements, r²SCAN's and HSE06's highest frequency was typically 2 or 3% off, more if soft. Our DFT code gives the force constants, or VASP the forces on displaced atoms, from which our own scripts take them. The scripts impose the crystal's symmetry and the acoustic sum rule, and find the modes."}, "notes": ["VASP calculated the vibrations at Γ from displacements in optB88-vdW, for the relaxed crystal."], "structure": {"cell": {"a": 5.609}, "sites": [["Na", "4a", 0, 0, 0], ["Cl", "4b", 0.5, 0.5, 0.5]], "relaxed_in": "optB88-vdW", "starting_structure": "a measured one from the Crystallography Open Database"}, "values": {"lowest_optical_vibration_at_Γ_in_cm⁻¹": 175, "highest_vibration_at_Γ_without_the_longitudinal_shift_in_cm⁻¹": 175}, "notes_on_the_results": {"notes": ["Optical vibrations at Γ in cm⁻¹: 175 (×3). Its kinetic energy is 61% Na and 39% Cl. In a polar crystal these are the transverse frequencies.", "Each element's frequency in cm⁻¹, if one of its atoms moved in every primitive cell, all in step, with the other atoms held, as a root mean square over sites and directions: Na 136 and Cl 110. That leaves out the forces between an atom and its own copies, the nearest 4.0 Å away, so an atom that moved alone could be far faster. The root mean square of all the frequencies at Γ, with the three acoustic ones as zero, is 123 cm⁻¹."]}, "run_times": {"this_calculation": ["VASP, optB88-vdW forces in one displaced cell for Γ phonons, 2 runs (2 atoms, 6×6×6 k-mesh): 14 to 16 s each on 16 vCPUs (AMD EPYC)."]}}